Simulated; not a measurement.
{"property": "XPS core-level shifts at a defect", "host": "bixbyite In₂O₃", "formula": "In2O3", "space_group": "Ia-3", "defect": "Li on a site of In", "symbol": "Li_In(0)", "charge": 0, "series": ["Core-level shifts of Li in bixbyite In₂O₃", "Core-level shifts of the host's atoms around a guest on a site of In in bixbyite In₂O₃"], "method": "Every value is calculated by DFT, and not measured, in the plane-wave PAW program VASP 6.6.1. The cell has 160 sites, on a lattice from r²SCAN in our DFT code, with one mean-value k-point, a cutoff of 410 eV and the PAW files In_d, Li_GW and O. The start is the lowest state of this charge in an earlier search of many sites, shapes and spins, in r²SCAN and HSE06. Its relaxation is in the meta-GGA r²SCAN, as a closed shell. That state's bonds, charges and core levels are used to choose at most three atoms, within 5.5 Å of the defect. On that structure, r²SCAN, the screened hybrid HSE06 and the GGA PBEsol give each one's binding energy as the difference of two total energies (ΔSCF), without and with a whole core hole. Its electron leaves the cell, the valence electrons relax, and the atoms and the other core electrons are held. The hole has no spin, and there is no spin–orbit coupling. Such an energy holds a constant of the PAW file, so only its shift is given, from a reference in the same supercell. Our own code aligns each cell with the perfect one by its far atoms' core levels, and takes out the potential of a charged defect's images, as Kumagai and Oba's point charges (Phys. Rev. B 89, 195205) in the crystal's calculated static permittivity. Bader charges are from critic2, with the smooth valence density summed in the whole density's basins, so they can differ from all-electron ones. The warm-ups start from neutral atoms' density, which in a charged cell draws a harmless warning from VASP's mixer (BRMIX).", "definitions": "A positive shift is to a higher binding energy. It's that between two peaks of one sample, with one Fermi level, in the limit of few defects. A defect that moves the Fermi level also moves all the peaks together, which isn't counted. A charged defect's own potential is counted, with no screening by free carriers or by a nearby defect of the other sign. The initial-state part is from the Kohn–Sham core level in the ground state, and the screening part is the rest, which is negative where the electrons screen the hole better than at the reference. The final state is the one that an SCF with a closed shell reached, and there are no satellites, widths or intensities. Few atoms lie beside a dilute defect, so a shift doesn't show that its peak could be seen. A small v is a vacancy.", "lab_check": "This method missed its lab check, whose mark was a mean miss of 25%. On 36 shifts of a host's atom with one or two known bonds changed, r²SCAN's mean miss was 0.63 eV, or 56% of the measured shifts' mean size (59% in HSE06 and 52% in PBEsol). Of the 34 that were measured at 0.3 eV or more, it gave 33 the right sign and 1 almost no shift, but it gave the smaller shift of Si–H in silicon the wrong sign. All are lines of O, C, Si, Ge or As, so no metal's line was checked, and none was measured at a lone defect in a bulk crystal. They are of the same bond at a surface, at an interface or in a film, where its strain, screening and charge differ. Our shift was too large in 13 of the 14 where our defect was charged (mostly O–H), and too small in 15 of the 22 where it was neutral. On 6 shifts between two forms of a guest, mostly in heavily doped or implanted samples, r²SCAN's mean miss was 2.55 eV (89%), with every sign right. Most of that miss is from two shifts in SiO₂ between forms of opposite charge, which it made about 2.5 times too large.", "known_error": "In our tests in r²SCAN, a cell about twice as large moved 35 shifts at 16 charged defects by a mean 0.02 eV (1.5% of their mean size) and at most 0.08, and 12 shifts at 6 neutral ones by a mean 0.04 eV (6%) and at most 0.15, at a deep defect in silicon. A cutoff of 600 eV with harder PAW files for the light elements moved 20 shifts by a mean 0.01 eV (0.7%). Like atoms' core levels in the perfect cells differ by up to 0.04 eV, and mostly by under 0.01, so a shift of under 0.1 eV means little. Searching 47 defects again, with three times the random moves, found a state that was over 0.1 eV lower at 5 of their 154 stable charges (3%), all in oxides.", "lines": [{"line": "Li 1s", "atom": "Li1", "which": "the defect's own Li", "neighbours_in_r²SCAN": "6 O at 2.10 to 2.24 Å", "Bader_charge_in_r²SCAN_e": 0.88, "against": "the line of Li_In(-2) in the same crystal", "shift_eV": {"r²SCAN": 0.56, "HSE06": 0.56, "PBEsol": 0.51}, "agreement_between_methods": "The three methods agree on the sign. They span 0.05 eV, or 9% of their mean size.", "parts_in_r²SCAN_eV": {"initial_state": 0.63, "screening": -0.07}, "alignment_and_images_included_in_r²SCAN_eV": 0.57, "reference_sites_in_r²SCAN": [{"neighbours": "6 O at 2.06 to 2.44 Å", "Bader_charge_e": 0.89}]}, {"line": "O 1s", "atom": "O2", "which": "the O whose bonds the defect changes most, or one of several such, which is on or near a site of its own, 2.1 Å from the nearest part of the defect", "neighbours_in_r²SCAN": "1 O at 1.51 Å, 1 Li at 2.10 Å and 2 In at 2.32 to 2.36 Å", "Bader_charge_in_r²SCAN_e": -0.74, "against": "the line of O in the perfect crystal", "shift_eV": {"r²SCAN": 1.8, "HSE06": 1.87, "PBEsol": 1.67}, "agreement_between_methods": "The three methods agree on the sign. They span 0.20 eV, or 11% of their mean size.", "parts_in_r²SCAN_eV": {"initial_state": 1.61, "screening": 0.19}, "alignment_and_images_included_in_r²SCAN_eV": -0.14, "reference_sites_in_r²SCAN": [{"neighbours": "4 In at 2.13 to 2.23 Å", "Bader_charge_e": -1.29}]}, {"line": "In 3d", "atom": "In13", "which": "the In whose bonds the defect changes most, or one of several such, which is on or near a site of its own, 3.4 Å from the nearest part of the defect", "neighbours_in_r²SCAN": "5 O at 2.09 to 2.21 Å", "Bader_charge_in_r²SCAN_e": 1.88, "against": "the line of In on the same kind of site in the perfect crystal", "shift_eV": {"r²SCAN": 0.13, "HSE06": 0.16, "PBEsol": 0.14}, "shift_from_the_mean_line_of_all_its_sites_eV": {"r²SCAN": 0.15, "HSE06": 0.17, "PBEsol": 0.15}, "agreement_between_methods": "The three methods agree on the sign. They span 0.03 eV, or 21% of their mean size.", "parts_in_r²SCAN_eV": {"initial_state": 0.17, "screening": -0.04}, "alignment_and_images_included_in_r²SCAN_eV": -0.14, "reference_sites_in_r²SCAN": [{"share": 0.25, "neighbours": "6 O at 2.18 Å", "Bader_charge_e": 1.94, "shift_from_the_mean_eV": -0.04}, {"is_this_atom's": true, "share": 0.75, "neighbours": "6 O at 2.13 to 2.23 Å", "Bader_charge_e": 1.93, "shift_from_the_mean_eV": 0.01}]}], "structure_in_r²SCAN": {"shape": "One Li lies on a 6-fold site of In, with 6 O at 2.10 to 2.24 Å. Of the host's other atoms, these have drawn together: O–O from 2.96 to 1.51 Å. Of the host's other atoms, these have drawn apart: In–O from 2.23 to 3.03 Å and In–O from 2.23 to 3.03 Å. The site of In that holds Li is of kind 2 of 2, which has 6 O at 2.13 to 2.23 Å in the perfect crystal.", "largest_force_eV_per_Å": 0.03, "triplet_above_the_closed_shell_at_this_structure_and_k_point_eV": 2.13, "nearest_and_most_shifted_atoms": {"columns": "atom, x, y and z (Å from the defect's middle), Bader charge (e), and initial-state shift (eV; In 3d, Li 1s and O 1s) from its own site in the perfect crystal, or for one of the defect's own atoms from its reference", "rows": ["Li1 0.000 0.000 0.000 +0.88 +0.63", "O2 1.961 -0.508 0.558 -0.74 +1.61", "O3 1.961 0.507 -0.563 -0.74 +1.61", "O4 -0.965 -1.435 1.221 -1.29 -0.43", "O5 -0.965 1.432 -1.226 -1.29 -0.43", "O6 -0.638 1.385 1.632 -1.28 -0.77", "O7 -0.636 -1.389 -1.637 -1.28 -0.77", "In8 -1.951 2.493 0.334 +1.93 -0.26", "In9 -1.949 -2.497 -0.341 +1.93 -0.26", "In10 -1.979 0.004 2.502 +1.93 -0.25", "In11 -1.976 -0.008 -2.507 +1.93 -0.25", "In12 0.443 -2.212 2.548 +1.88 +0.17", "In13 0.443 2.209 -2.553 +1.88 +0.17", "O14 -3.373 0.966 1.107 -1.28 -0.18", "O15 -3.371 -0.969 -1.113 -1.28 -0.18", "In16 0.514 2.868 2.533 +1.93 -0.19", "O17 1.682 -3.580 1.520 -1.27 +0.37", "O18 1.681 3.578 -1.527 -1.27 +0.37"]}, "references": {"Li_In(-2)": "One Li lies on a 6-fold site of In, with 6 O at 2.06 to 2.44 Å. The site of In that holds Li is of kind 2 of 2, which has 6 O at 2.13 to 2.23 Å in the perfect crystal."}, "primitive_cell_Å": ["5.0785 5.0785 5.0785", "5.0785 -5.0785 -5.0785", "-5.0785 5.0785 -5.0785"], "supercell_matrix": [[-1, 1, 0], [-1, -1, -2], [-1, -2, -1]], "nearest_image_Å": 14.4}, "run_times": ["r²SCAN relaxation in VASP, with core levels and a triplet's single point, 2 runs (160 atoms): 1,426 to 2,358 s each on 16 vCPUs (AMD EPYC).", "r²SCAN relaxation of the perfect cell in VASP, with core levels and Bader charges (160 atoms): 545 s on 16 vCPUs (AMD EPYC).", "r²SCAN single point in VASP, and its Bader charges in critic2, 3 runs (160 atoms): 353 to 965 s each on 16 vCPUs (AMD EPYC, Intel Xeon).", "r²SCAN single points without a core hole and with each, in VASP, from a semilocal warm-up, 4 runs (160 atoms): 986 to 2,514 s each on 16 vCPUs (AMD EPYC, Intel Xeon).", "HSE06 single point without a core hole, in VASP, from a semilocal warm-up, 3 runs (160 atoms): 1,614 to 2,495 s each on 16 vCPUs (AMD EPYC, Intel Xeon).", "HSE06 single point with a core hole, in VASP, from a semilocal warm-up, 7 runs (160 atoms): 1,403 to 2,764 s each on 16 vCPUs (AMD EPYC, Intel Xeon).", "PBEsol single points without a core hole and with each, in VASP, from a semilocal warm-up, 4 runs (160 atoms): 446 to 1,126 s each on 16 vCPUs (AMD EPYC).", "PBEsol single point without a core hole, in VASP, from a semilocal warm-up (160 atoms): 215 s on 16 vCPUs (AMD EPYC)."]}